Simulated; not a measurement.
{"formula": "V2O5", "space_group": "Pmmn", "property": "orbital make-up of the electronic states", "method": {"name": "r²SCAN+rVV10, with Löwdin's projections of the states", "program": "our DFT code", "known_error": "In our tests on 61 crystals, our DFT code and VASP agreed within 0.05 eV on a centre and 1 point on a share nine times in ten, but another choice of orbitals often changes a share by 10 to 60% of itself, and typically moves a centre by 0.1 eV, or by 0.3 for an early metal's d and 0.7 for a metal's p."}, "notes": ["Our DFT code projects the states on free atoms' orbitals, made orthogonal by Löwdin's method, and our own script averages over energy, so counts and shares are approximate.", "A shell's centre is the mean energy of the middle 80% of its filled states, over all its element's atoms, and its marks are the means around their 10% and 90% points. Its count includes its share of the bonds, so a formally empty shell has one too.", "What a shell has below the lowest energy that is counted, as in the 2s bands of N, O and F, is left out, so its count can be short.", "Energies are from the valence-band top, and states are counted down to −12 eV. A shell may have gaps between its marks, so its centre is a mean and needn't be a level. Weight in a distant band can pull a mark far out, and the centre too.", "The shares of the highest filled and the lowest empty state are means over any states that are degenerate with them. Those within 0.3 eV can differ, since a flatter band nearby can outweigh that state.", "The rest of the states lies in shells that aren't named, such as most elements' outer s, or in no orbital, as between the atoms. Most metals' empty p shells aren't projected on, so their neighbours' counts and shares take in part of that weight.", "The remaining notes are on the crystal's structure and ground state.", "A real form can lie above another if it is made at high pressure or temperature. DFT can also misrank two forms, as r²SCAN puts rutile above anatase, and hcp Co above bcc.", "In our tests on thirteen oxides of pentavalent V, the gap in r²SCAN was from 13% narrower than the measured one to 30% wider, and more often wider."], "caution": "The crystal's structure or ground state is in some doubt; see the notes after the results.", "values": {"filled_shells": {"V 3d": {"electrons_per_atom": 2.9, "centre_eV": -3.29, "lower_mark_eV": -4.8, "upper_mark_eV": -1.6}, "O 2p": {"electrons_per_atom": 4.7, "centre_eV": -2.37, "lower_mark_eV": -4.6, "upper_mark_eV": -0.5}}, "shares_within_0.3_eV_of_the_valence_band_top_percent": {"O 2p": 96, "V 3d": 3, "the rest": 2}, "shares_within_0.3_eV_of_the_conduction_band_bottom_percent": {"V 3d": 89, "O 2p": 10, "the rest": 1}, "shares_of_the_highest_filled_state_percent": {"O 2p": 98, "V 3d": 1, "the rest": 1}, "shares_of_the_lowest_empty_state_percent": {"V 3d": 95, "O 2p": 5}}, "structure": {"origin_choice": 2, "cell": {"a": 3.535, "b": 11.564, "c": 4.222}, "sites": [["V", "4e", 0.25, 0.1018, 0.1119], ["O", "2a", 0.25, 0.25, 1.0065], ["O", "4e", 0.25, 0.1032, 0.4853], ["O", "4e", 0.25, 0.5687, 0.9962]], "relaxed_in": "r²SCAN+rVV10", "starting_structure": "a calculated one from the Materials Project"}, "ground_state": {"method": "r²SCAN+rVV10", "program": "our DFT code", "energy_above_hull_meV_per_atom": 13, "magnetic_order": "none"}, "notes_on_the_results": {"notes": ["The remaining notes are on the crystal's structure and ground state.", "The crystal's relaxation moved far from the starting structure.", "The crystal lies 13 meV per atom above another structure of this formula, one from our own calculations in space group P4/n."]}, "run_times": {"this_property": ["Our DFT code, r²SCAN+rVV10 single point with density of states (14 atoms, 126 k-points, 1,040-point k-mesh for the density of states): 9 s on 16 vCPUs (AMD EPYC)."]}}